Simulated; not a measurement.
{"formula": "C18H48GeSi4", "space_group": "R3", "property": "band gap", "method": {"name": "HSE06, without phonons or spin–orbit coupling, but for the values that name the coupling", "program": "dft", "known_error": "In our tests on crystals of molecules or rare-gas atoms, HSE06's gap was 2 to 4.6 eV narrower than our G₀W₀'s and 3.8 narrower than one measured band gap, though 0.3 above one edge of absorption."}, "notes": ["HSE06's band edges were sought on its k-mesh, at points where the ground state's bands lie at or near their edges, and where its own levels pointed to a narrower gap. So a place that symmetry doesn't fix is usually taken from those bands, and is only rough.", "Coordinates of k are in the reciprocal axes of the conventional cell."], "structure": {"cell": {"a": 14.268, "c": 10.678}, "sites": [["Ge", "3a", 0, 0, -0.0027], ["Si", "3a", 0, 0, 0.2229], ["Si", "9b", 0.0598, 0.8864, 0.3083], ["C", "9b", 0.0229, 0.1422, 0.9378], ["C", "9b", 0.0281, 0.8661, 0.4805], ["C", "9b", 0.0515, 0.2622, 0.2898], ["C", "9b", 0.055, 0.1662, 0.8002], ["C", "9b", 0.0856, 0.6717, 0.9036], ["C", "9b", 0.1833, 0.4387, 0.6316], ["H", "9b", -0.0062, 0.1051, 0.7386], ["H", "9b", -0.008, 0.4299, 0.999], ["H", "9b", 0.0147, 0.7483, 0.138], ["H", "9b", 0.0088, 0.642, 0.9535], ["H", "9b", 0.0401, 0.2753, 0.1915], ["H", "9b", 0.0385, 0.8681, 0.7794], ["H", "9b", 0.0554, 0.9422, 0.53], ["H", "9b", 0.0689, 0.8261, 0.5223], ["H", "9b", 0.0635, 0.2443, 0.7737], ["H", "9b", 0.0896, 0.2028, 0.9951], ["H", "9b", 0.1057, 0.4118, 1.0028], ["H", "9b", 0.1045, 0.3715, 0.6028], ["H", "9b", 0.1309, 0.7598, 0.9125], ["H", "9b", 0.1854, 0.1267, 0.4972], ["H", "9b", 0.194, 0.4287, 0.7309], ["H", "9b", 0.185, 0.7547, 0.5807]], "relaxed_in": "r²SCAN+rVV10", "starting_structure": "a measured one from the Crystallography Open Database"}, "values": {"band_gap_eV": 5.82, "gap_type": "indirect", "valence_top_at": "near k = (0, 0, 0.83)", "conduction_bottom_at": "Γ", "least_direct_gap_eV": 5.93, "least_direct_gap_at": "Γ", "band_gap_with_spin_orbit_eV": 5.81}, "ground_state": {"method": "r²SCAN+rVV10", "program": "dft", "energy_above_hull_meV_per_atom": 71, "band_gap_eV": 5.0, "magnetic_order": "none"}, "notes_on_the_results": {"notes": ["The gap with spin–orbit coupling is HSE06's, less the 0.01 eV that the coupling takes from the gap in r²SCAN on this structure."]}, "run_times": {"this_property": ["HSE06 single point with band energies (71 atoms, 3×3×3 k-mesh, bands at 5 k-points): 90 s on 16 vCPUs (Intel Xeon).", "r²SCAN single point, 2 runs (71 atoms): 7 s (3×3×3 k-mesh) and 10 s (80 k-points) on 16 vCPUs (AMD EPYC).", "r²SCAN single point with band energies, 2 runs (71 atoms, 3×3×3 k-mesh): 18 s (bands at 20 k-points) and 20 s (bands at 40 k-points) on 16 vCPUs (AMD EPYC).", "r²SCAN+SOC single point with band energies (71 atoms, 3×3×3 k-mesh, with a search for the band edges over many further k-points): 66 s on 16 vCPUs (AMD EPYC).", "Together these used 56 vCPU-minutes.", "Of these, the runs added for a study of the band edges with spin–orbit coupling (methods run: r²SCAN, r²SCAN+SOC) used 32 vCPU-minutes.", "A calculation may also rest on runs that weren't added for it."]}}